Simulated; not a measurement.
{"formula": "Ca3Y3MnSe8", "space_group": "R-3m", "property": "Bader charges", "method": {"name": "r²SCAN+rVV10, with Bader's analysis of the density", "program": "our DFT code", "known_error": "In our tests on over 100 crystals, our DFT code's and VASP's mean charges of an element differed by 0.01 e in the median, and by about 0.3 e at most, in perchlorates, where our DFT code's match a calculation with all the electrons."}, "notes": ["Sites are numbered by element in the order of the structure's list, and are given only where an element's atoms differ by 0.05 e or more.", "A Bader charge is not an oxidation state: in a salt it's usually smaller, and in an alloy it also counts how the atoms share the space.", "Our own script averages the atoms' charges, and gives any maximum of the density on a bond between two like atoms of a non-metal or metalloid to those atoms.", "Electrons between the atoms, as in an electride, count as an atom's unless the density has a maximum there.", "The remaining notes are on the crystal's structure and ground state.", "Without a U, r²SCAN+rVV10 can turn an insulating sulfide or selenide with moments into a metal, as r²SCAN did GaV₄S₈ in our tests, though most such metals had no gap in HSE06 either.", "r²SCAN+rVV10 can give a metal moments that are too large, or that the real one lacks, and can choose the wrong order."], "caution": "The crystal's structure or ground state is in some doubt; see the notes after the results.", "structure": {"cell": {"a": 8.115, "c": 20.236}, "sites": [["Ca", "9d", 0.5, 0, 0.5], ["Y", "9e", 0.5, 0, 0], ["Mn", "3a", 0, 0, 0], ["Se", "6c", 0, 0, 0.2515], ["Se", "18h", 0.1628, 0.8372, 0.0785]], "relaxed_in": "r²SCAN+rVV10", "starting_structure": "a calculated one from the Alexandria database"}, "values": {"mean_charges_e": {"Ca": 1.47, "Y": 1.9, "Mn": 1.18, "Se": -1.41}, "charges_of_unlike_sites_e": {"Se1": -1.5, "Se2": -1.38}, "mean_basin_volumes_Å3": {"Ca": 13.6, "Y": 15.3, "Mn": 13.1, "Se": 35.5}}, "ground_state": {"method": "r²SCAN+rVV10", "program": "our DFT code", "energy_above_hull_meV_per_atom": 55, "magnetic_order": "antiferromagnetic", "kind_of_order_is_decided_in_this_method": false}, "notes_on_the_results": {"notes": ["The remaining notes are on the crystal's structure and ground state.", "The magnetic order is undecided, since the lowest states are too close to rank with confidence. The spins lie 8.1 Å or more apart and hardly couple, so they would be paramagnetic at all but the lowest temperatures.", "The ground state's Fermi level lies about 0.5 eV above a gap of about 0.8 eV, with 2 electrons between them for every 30 atoms."]}, "run_times": {"this_property": ["Our DFT code, r²SCAN+rVV10 single point with Bader charges (30 atoms, 108 k-points, spin-polarised): 76 s on 16 vCPUs (Intel Xeon)."]}}